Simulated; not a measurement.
{"formula": "C15H13ClN2O2S", "space_group": "P-1", "property": "point defect", "of": {"defect": "F on O's site", "site": ["O", "2i", 0.4256, 0.4325, 0.1096]}, "method": {"name": "r²SCAN+rVV10 supercell at one k-point, searched from several starting structures in PBEsol, relaxed in VASP, given its energies by single points in our DFT code, corrected for its size, and set against HSE06's band edges", "program": "VASP 6.6.1 for the supercells' structures, with our DFT code for their energies, our DFT code for the band edges and the permittivity, our DFT code for the search for higher spins, and pydefect 0.10.1 for the correction", "known_error": "Twenty donors' levels were 0.15 eV from measured ones on average, but the seven deeper than 0.1 eV were 0.4 off and the worst 1.4; formation energies were 0.5 eV off for Schottky and Frenkel pairs, nearly all in halides, and a like calculation of neutral oxygen vacancies was 0.8 eV off. All those tests but the oxygen vacancies' had VASP's energies for the supercells, and not our DFT code's. For those energies the cells weren't relaxed again in our DFT code, which would usually change the energies only slightly. A capture's relaxation and emission peak are more sensitive to that."}, "notes": ["Charges from +1 to −1 were calculated, in a supercell of 136 atoms whose images lie 11.3 Å apart. There, at one mean-value k-point, away from Γ, VASP relaxed eleven defect structures with PBEsol, and then, with r²SCAN+rVV10, the best at each charge that the defect held. A relaxation stops, often at its first step in the second functional, once it is predicted to gain under 4 meV more in the first or 8 meV in the second, and that gain is counted. One that runs out of steps may have up to 50 meV left. The size correction (after Kumagai and Oba) uses a static permittivity of 2.9 to 4.2 by axis. Of two sites it is on the one that is lowest at a charge of +1, by 1.51 eV in PBEsol. Its other charges were started only there, and on another site its levels may differ.", "The remaining notes are on the crystal's structure and ground state.", "In a crystal of molecules, the gap in r²SCAN+rVV10 was typically 35 to 45% narrower than by G₀W₀ in our tests."], "caution": "Some of these results are doubtful; see the notes after them.", "values": {"host_band_gap_eV": 3.06, "stable_charges": [1, 0, -1], "transition_levels": [{"charges": "+1/0", "above_valence_band_eV": 0.99, "below_conduction_band_eV": 2.08}, {"charges": "0/-1", "above_valence_band_eV": 3.02, "below_conduction_band_eV": 0.04}], "formation_energy_with_fermi_level_at_valence_band_top_eV": {"+1": 1.12, "0": 2.11, "-1": 5.13}, "formation_energy_with_fermi_level_in_mid_gap_eV": 2.11, "growth_for_these_energies": {"chemical_potentials_from_elements_at_0_K_eV": {"F": -3.71, "O": -2.56}, "in_equilibrium_with": ["the phases into which the crystal would decompose, in its place", "elemental C", "solid CH₄ from the Materials Project", "solid H₂O from the Materials Project", "solid (NH₄)₂S₅ from the Materials Project", "solid (NH₄)₂S from OQMD", "solid NH₄F from the Materials Project"]}, "unpaired_electrons": {"+1": 0, "0": 1, "-1": 0}, "capture_of_a_carrier": {"charge_before": 1, "captures": "electron", "zero_phonon_line_eV": 2.08, "relaxation_energy_eV": 0.29, "mean_phonon_energy_meV": 149, "huang_rhys_factor": null, "classical_barrier_to_nonradiative_capture_eV": null, "emission_peak_if_radiative_eV": 1.78, "emission_width_at_300_K_eV": 0.49}}, "structure": {"cell": {"a": 6.081, "b": 9.97, "c": 11.435, "alpha": 93.91, "beta": 93.88, "gamma": 93.91}, "sites": [["C", "2i", 0.0003, 0.3663, 0.3024], ["C", "2i", 0.001, 0.6531, 0.095], ["C", "2i", 0.0222, 0.7863, 0.2815], ["C", "2i", 0.0585, 0.8861, 0.8179], ["C", "2i", 0.0874, 0.3122, 0.7986], ["C", "2i", 0.1236, 0.2, 0.1644], ["C", "2i", 0.1565, 0.3284, 0.2242], ["C", "2i", 0.1807, 0.7197, 0.6788], ["C", "2i", 0.2041, 0.7128, 0.0706], ["C", "2i", 0.2104, 0.8461, 0.7394], ["C", "2i", 0.2246, 0.8461, 0.2544], ["C", "2i", 0.2447, 0.9888, 0.4296], ["C", "2i", 0.318, 0.8081, 0.1502], ["C", "2i", 0.3467, 0.4242, 0.205], ["C", "2i", 0.3877, 0.405, 0.6821], ["H", "2i", 0.0198, 0.4657, 0.3484], ["H", "2i", 0.0503, 0.1862, 0.6378], ["H", "2i", 0.0921, 0.419, 0.9679], ["H", "2i", 0.0786, 0.9844, 0.8653], ["H", "2i", 0.0845, 0.0281, 0.4081], ["H", "2i", 0.2246, 0.9068, 0.4879], ["H", "2i", 0.2762, 0.6839, -0.0108], ["H", "2i", 0.2967, 0.6883, 0.6161], ["H", "2i", 0.3515, 0.9145, 0.7258], ["H", "2i", 0.3561, 0.0698, 0.4729], ["H", "2i", 0.3705, 0.4806, 0.3828], ["H", "2i", 0.3649, 0.4378, 0.8533], ["H", "2i", 0.4776, 0.8549, 0.1334], ["O", "2i", 0.3418, 0.9443, 0.3256], ["O", "2i", 0.4256, 0.4325, 0.1096], ["N", "2i", 0.2894, 0.3823, 0.7807], ["N", "2i", 0.4265, 0.5045, 0.304], ["S", "2i", 0.3069, 0.341, 0.5452], ["Cl", "2i", 0.3107, 0.1398, 0.0699]], "relaxed_in": "r²SCAN+rVV10", "starting_structure": "a measured one from the Crystallography Open Database"}, "ground_state": {"method": "r²SCAN+rVV10", "program": "our DFT code", "energy_above_hull_meV_per_atom": 250, "magnetic_order": "none"}, "notes_on_the_results": {"notes": ["Aligned by the mean electrostatic potential, HSE06's valence-band top lies 0.37 eV below r²SCAN+rVV10's, and its conduction-band bottom 0.35 eV above r²SCAN+rVV10's, whose gap is 2.35 eV with the supercell's settings. Unless it is said below, a deep level stays put while those edges move, so its depth changes by that edge's shift.", "The formation energies and levels are from single points in our DFT code with r²SCAN+rVV10, at the same k-point, on the structures that VASP relaxed: the perfect cell's and the defect's at charges of +1, 0 and −1. The elements' energies are our DFT code's too, as the chemical potentials are. The structures, the spins, the orbitals that decide which states count and the relaxation that follows a capture are VASP's. So are r²SCAN's own gap and band edges above.", "At a charge of +1, it has 1 C at 1.33 Å, where O had 1 C at 1.23 Å. At a charge of 0, with one unpaired electron, it has 1 C at 1.36 Å, where O had 1 C at 1.23 Å, and lies 0.3 Å off the site. At a charge of −1, it has 1 C at 1.39 Å, where O had 1 C at 1.23 Å, and lies 0.6 Å off the site.", "By these energies the crystal can't form from Cl₂, H₂, N₂ and O₂ at 1000 K and 1 bar (−1.20 eV for Cl, −0.71 eV for H, −1.03 eV for N and −1.10 eV for O), so, of the growths that its competing phases allow, the one that needs the least of those gases is taken, whether or not it is the best. These energies put the crystal 250 meV per atom above its competing phases of other formulas, so it is taken as level with them, which narrows the chemical potentials' range or fixes them.", "Where a closed shell's last filled and first empty orbitals lay close in energy and were at least partly localised, our DFT code relaxed it in r²SCAN+rVV10 both without spin and as a triplet. For the charge of −1, where they lay 0.13 eV apart, the triplet puts an electron into the conduction band, and so isn't counted as a state of the defect; its total energy is 0.19 eV higher than the closed shell's. No state with opposed spins and no net moment was sought.", "At a charge of +1 the defect can capture an electron from the conduction-band bottom, which frees 2.08 eV. The atoms then move, by 1.5 amu^½ Å in mass-weighted distance, and give 0.29 eV to phonons, so the emission peaks at 1.78 eV. Of that relaxation, 0.07 eV is the correction for the cell's size, mostly for the ions' polarisation beyond it. The motion and its forces are only those within the cell. By the forces that set off that motion, the phonons' mean energy is 149 meV. That makes the band 0.49 eV wide at half its height in the cold, and 0.49 eV at 300 K. The classical barrier to capture and the Huang–Rhys factor are too sensitive to the small forces that were left on the initial structure to be given. Any error in HSE06's gap passes into these energies. Stiff modes rule the phonons' mean energy, and far softer ones the atoms' motion, so a Huang–Rhys factor made from that energy couldn't be trusted. In our tests in GaN, this method's emission peaks were 0.15 to 0.9 eV too low.", "No growth is in equilibrium with so unstable a crystal. Its own atoms' chemical potentials are on average 0.25 eV higher than those that are used, and one element's may be many times that, which would shift the formation energies, but not the levels.", "The level (0/−1) lies inside r²SCAN's own conduction band, and would leave the gap if it moved with that edge to HSE06's. The level (0/−1) lies so near the conduction-band bottom that the charge −1 may not be stable. Only the nearest neighbours are listed, so longer bonds may be left out. HSE06 often makes so wide a gap too narrow, by a few tenths of an eV or, in the widest, by over 2 eV, so levels may lie further from one edge or both than is given, and one just inside the true gap may be missed. The edges' error also passes into the formation energies of charged states, and of those with a shallow or localised carrier."]}, "run_times": {"this_property": ["Our DFT code, r²SCAN single point, 2 runs (68 atoms): 10 s (16 k-points) and 32 s (60 k-points) on 16 vCPUs (Intel Xeon).", "Our DFT code, r²SCAN single point with band energies, 3 runs (68 atoms): from 11 s (32 k-points, bands at 4 k-points) to 22 s (16 k-points, bands at 86 k-points) on 16 vCPUs (AMD EPYC), summing to 47 s.", "Our DFT code, HSE06 single point with band energies (68 atoms, 16 k-points, bands at 1 k-point): 6.8 min on 32 vCPUs (Intel Xeon).", "Our DFT code, r²SCAN DFPT Γ-point phonons, permittivity and Born charges with their ground state (68 atoms, 24 k-points, further k-points of its own for the field's response): 5.5 min on 16 vCPUs (Intel Xeon).", "pydefect, finite-size charge corrections, 12 runs: 2 to 4 s each on 4 vCPUs, summing to 32 s.", "Our DFT code, r²SCAN+rVV10 relaxation of a supercell's atoms, to compare its spins, 2 runs (136 atoms, 1 k-point): 12 min (4 steps) and 21 min (spin-polarised, 6 steps) on 4 vCPUs (Intel Xeon).", "Our DFT code, r²SCAN+rVV10 single point, 4 runs (136 atoms, 1 k-point): from 54 s (charged cell) to 2.6 min (spin-polarised) on 4 vCPUs (Intel Xeon), summing to 5.4 min.", "Our DFT code, r²SCAN+rVV10 single point with band energies (68 atoms, 32 k-points, bands at 4 k-points): 2.0 min on 4 vCPUs (Intel Xeon).", "Its runs, timed or not, include those on the perfect crystal, and any on an element, but not those behind its hull of competing phases."]}}